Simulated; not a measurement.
{"formula": "LaRhAl", "space_group": "P-62m", "property": "orbital make-up of the electronic states", "method": {"name": "r²SCAN, with Löwdin's projections of the states", "program": "our DFT code", "known_error": "In our tests on 61 crystals, our DFT code and VASP agreed within 0.05 eV on a centre and 1 point on a share nine times in ten, but another choice of orbitals often changes a share by 10 to 60% of itself, and typically moves a centre by 0.1 eV, or by 0.3 for an early metal's d and 0.7 for a metal's p."}, "notes": ["Our DFT code projects the states on free atoms' orbitals, made orthogonal by Löwdin's method, and our own script averages over energy, so counts and shares are approximate.", "A shell's centre is the mean energy of the middle 80% of its filled states, over all its element's atoms, and its marks are the means around their 10% and 90% points. Its count includes its share of the bonds, so a formally empty shell has one too.", "Energies are from the Fermi level, and states are counted down to −12 eV, or −17 for La 5d and Al 3p. A shell may have gaps between its marks, so its centre is a mean and needn't be a level. Weight in a distant band can pull a mark far out, and the centre too.", "Densities of states are of both spins, and are converged to about 5%, except beside narrow peaks and in dips. Those at the Fermi level are averaged over about 0.1 eV, so beside a steep edge they take in its tail.", "The rest of the states lies in shells that aren't named, such as most elements' outer s, or in no orbital, as between the atoms. Most metals' empty p shells aren't projected on, so their neighbours' counts and shares take in part of that weight.", "The d shell of La is wide enough to take in part of the neighbours' states, so its weight in the filled states and at the Fermi level can be too high.", "The f shell of La is empty in the free atom, so its count is mixed in from other states, and its weight in the filled states and at the Fermi level depends much on the projection."], "caution": "The crystal's structure or ground state is in some doubt; see the notes after the results.", "values": {"filled_shells": {"La 5d": {"electrons_per_atom": 2.2, "centre_eV": -2.38, "lower_mark_eV": -5.0, "upper_mark_eV": -0.3}, "La 4f": {"electrons_per_atom": 0.2, "centre_eV": -1.74, "lower_mark_eV": -3.3, "upper_mark_eV": -0.2}, "Rh 4d": {"electrons_per_atom": 8.4, "centre_eV": -2.4, "lower_mark_eV": -3.5, "upper_mark_eV": -1.4}, "Al 3p": {"electrons_per_atom": 2.0, "centre_eV": -2.57, "lower_mark_eV": -7.2, "upper_mark_eV": -0.3}}, "states_at_the_fermi_level_per_eV_per_atom": 0.84, "mean_states_per_eV_per_atom_in_ranges_from_the_fermi_level": {"−1.5 to 0 eV": 0.53, "−0.3 to 0 eV": 0.93, "0 to 0.3 eV": 0.64, "0 to 1.5 eV": 0.6}, "shares_at_the_fermi_level_percent": {"La 5d": 37, "Al 3p": 28, "Rh 4d": 20, "La 4f": 5, "the rest": 11}, "states_at_the_fermi_level_per_eV_per_atom_of_its_element": {"La 5d": 0.92, "La 4f": 0.12, "Rh 4d": 0.51, "Al 3p": 0.69}}, "structure": {"cell": {"a": 7.133, "c": 4.281}, "sites": [["La", "3f", 0.4207, 0, 0], ["Rh", "1a", 0, 0, 0], ["Rh", "2d", "1/3", "2/3", 0.5], ["Al", "3g", 0.7756, 0, 0.5]], "relaxed_in": "r²SCAN", "starting_structure": "a calculated one from the Alexandria database"}, "ground_state": {"method": "r²SCAN", "program": "our DFT code", "energy_above_hull_meV_per_atom": 38, "magnetic_order": "none"}, "notes_on_the_results": {"notes": ["Within 1.5 eV of the Fermi level the density of states, per eV and atom and averaged over about 0.1 eV, is highest (0.94) at −0.15 eV. Within 1.5 eV of the Fermi level it is lowest (0.11) at −1.35 eV.", "The remaining notes are on the crystal's structure and ground state.", "The crystal lies 38 meV per atom above another structure of this formula, one from the Materials Project in space group Pnma."]}, "run_times": {"this_property": ["Our DFT code, r²SCAN single point with density of states (9 atoms, 288 k-points, 1,815-point k-mesh for the density of states): 11 s on 16 vCPUs (AMD EPYC)."]}}